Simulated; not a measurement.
{"formula": "Cd(OH)2", "space_group": "Cm", "property": "orbital make-up of the electronic states", "method": {"name": "r²SCAN, with Löwdin's projections of the states", "program": "our DFT code", "known_error": "In our tests on 61 crystals, our DFT code and VASP agreed within 0.05 eV on a centre and 1 point on a share nine times in ten, but another choice of orbitals often changes a share by 10 to 60% of itself, and typically moves a centre by 0.1 eV, or by 0.3 for an early metal's d and 0.7 for a metal's p."}, "notes": ["Our DFT code projects the states on free atoms' orbitals, made orthogonal by Löwdin's method, and our own script averages over energy, so counts and shares are approximate.", "A shell's centre is the mean energy of the middle 80% of its filled states, over all its element's atoms, and its marks are the means around their 10% and 90% points. Its count includes its share of the bonds, so a formally empty shell has one too.", "What a shell has below the lowest energy that is counted, as in the 2s bands of N, O and F, is left out, so its count can be short.", "In our tests against measurement (in arXiv:1505.05245 and arXiv:2007.11150), r²SCAN put the d states of Zn and Cd 1.6 to 3.2 eV too high.", "Energies are from the valence-band top, and states are counted down to −12 eV, or −17 for Cd 4d. A shell may have gaps between its marks, so its centre is a mean and needn't be a level. Weight in a distant band can pull a mark far out, and the centre too.", "The shares of the highest filled and the lowest empty state are means over any states that are degenerate with them. Those within 0.3 eV can differ, since a flatter band nearby can outweigh that state.", "The remaining notes are on the crystal's structure and ground state.", "The gap of an oxide of Zn, Cd, In or tetravalent Sn in r²SCAN is often half the real one."], "caution": "Some of these results are doubtful; see the notes after them.", "values": {"filled_shells": {"Cd 4d": {"electrons_per_atom": 10.0, "centre_eV": -5.97, "lower_mark_eV": -6.7, "upper_mark_eV": -4.0}, "O 2p": {"electrons_per_atom": 5.2, "centre_eV": -2.68, "lower_mark_eV": -6.2, "upper_mark_eV": -0.4}, "H 1s": {"electrons_per_atom": 0.3, "centre_eV": -5.3, "lower_mark_eV": -6.8, "upper_mark_eV": -3.4}}, "shares_within_0.3_eV_of_the_valence_band_top_percent": {"O 2p": 86, "Cd 4d": 12, "the rest": 1}, "shares_within_0.3_eV_of_the_conduction_band_bottom_percent": {"H 1s": 17, "O 2p": 4, "the rest": 79}, "shares_of_the_highest_filled_state_percent": {"O 2p": 86, "Cd 4d": 13, "the rest": 1}, "shares_of_the_lowest_empty_state_percent": {"H 1s": 17, "O 2p": 1, "the rest": 82}}, "structure": {"cell": {"a": 6.721, "b": 10.226, "c": 3.428, "beta": 122.06}, "sites": [["Cd", "4b", 0, 0.1529, 0], ["O", "2a", 0.1119, 0, 0.6022], ["O", "2a", 0.688, 0, 0.6288], ["O", "4b", 0.3821, 0.2194, 0.3792], ["H", "2a", 0.2813, 0, 0.7776], ["H", "2a", 0.6747, 0, 0.3335], ["H", "4b", 0.4813, 0.141, 0.4766]], "relaxed_in": "r²SCAN", "starting_structure": "a calculated one from the Materials Project"}, "ground_state": {"method": "r²SCAN", "program": "our DFT code", "energy_above_hull_meV_per_atom": 0, "magnetic_order": "none"}, "notes_on_the_results": {"notes": ["The rest of the states lies in shells that aren't named, such as most elements' outer s, or in no orbital, as between the atoms. At the conduction-band bottom it is so large that the named shells are a poor description. Most metals' empty p shells aren't projected on, so their neighbours' counts and shares take in part of that weight.", "The remaining notes are on the crystal's structure and ground state.", "The crystal's relaxation moved far from the starting structure."]}, "run_times": {"this_property": ["Our DFT code, r²SCAN single point with density of states (10 atoms, 8×8×8 k-mesh, 17×17×17 k-mesh for the density of states): 39 s on 16 vCPUs (AMD EPYC)."]}}